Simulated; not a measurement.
{"formula": "ZrTi2Ni3PdAs4", "space_group": "Pm", "property": "electric field gradients and quadrupole couplings", "method": {"name": "r²SCAN", "program": "our DFT code", "known_error": "In our tests on 74 crystals, 83 quadrupole couplings of various elements lay typically 10% from the measured ones, and within 25% four times in five, though small ones can be far off."}, "notes": ["The gradients are for atoms at rest. Vzz is the tensor's principal value of largest size. A coupling is the size of eQVzz/h, for the isotope's tabulated quadrupole moment Q (Stone, IAEA, INDC(NDS)-0833, 2021). A site's number counts its element's sites in the structure's order."], "caution": "Some of these results are doubtful; see the notes after them.", "structure": {"cell": {"a": 6.363, "b": 3.734, "c": 7.238, "beta": 90.73}, "sites": [["Zr", "1a", 0, 0, 0], ["Ti", "1a", 0.4912, 0, 0.1287], ["Ti", "1b", 0.9324, 0.5, 0.6192], ["Ni", "1a", 0.0906, 0, 0.373], ["Ni", "1b", 0.3081, 0.5, 0.8742], ["Ni", "1b", 0.845, 0.5, 0.257], ["Pd", "1a", 0.6024, 0, 0.7365], ["As", "1a", 0.2143, 0, 0.6773], ["As", "1a", 0.7108, 0, 0.4158], ["As", "1b", 0.2271, 0.5, 0.2113], ["As", "1b", 0.6961, 0.5, 0.9489]], "relaxed_in": "r²SCAN", "starting_structure": "a calculated one from the Open Quantum Materials Database"}, "values": {"sites": {"Zr": {"Vzz_1e21_V_per_m2": -2.75, "asymmetry": 0.34, "isotope": "91Zr", "quadrupole_coupling_size_MHz": 11.7, "highest_NQR_line_MHz": 3.43}, "Ti1": {"Vzz_1e21_V_per_m2": -1.61, "asymmetry": 0.58, "isotope": "49Ti", "quadrupole_coupling_size_MHz": 9.64, "highest_NQR_line_MHz": 1.99}, "Ti2": {"Vzz_1e21_V_per_m2": 3.27, "asymmetry": 0.87, "isotope": "49Ti", "quadrupole_coupling_size_MHz": 19.5, "highest_NQR_line_MHz": 3.84}, "Ni1": {"Vzz_1e21_V_per_m2": -2.37, "asymmetry": 0.42, "isotope": "61Ni", "quadrupole_coupling_size_MHz": 9.27, "highest_NQR_line_MHz": 4.77}, "Ni2": {"Vzz_1e21_V_per_m2": 1.45, "asymmetry": 0.58, "isotope": "61Ni", "quadrupole_coupling_size_MHz": 5.67, "highest_NQR_line_MHz": 2.99}, "Ni3": {"Vzz_1e21_V_per_m2": 3.42, "asymmetry": 0.2, "isotope": "61Ni", "quadrupole_coupling_size_MHz": 13.4, "highest_NQR_line_MHz": 6.75}, "Pd": {"Vzz_1e21_V_per_m2": null}, "As1": {"Vzz_1e21_V_per_m2": -2.63, "asymmetry": 0.76, "Vzz_axis": "at 25° to its shortest bond (to Ni)", "isotope": "75As", "quadrupole_coupling_size_MHz": 19.8, "highest_NQR_line_MHz": 10.8}, "As2": {"Vzz_1e21_V_per_m2": -10.6, "asymmetry": 0.85, "Vzz_axis": "towards a neighbouring Ti", "isotope": "75As", "quadrupole_coupling_size_MHz": 80.0, "highest_NQR_line_MHz": 44.6}, "As3": {"Vzz_1e21_V_per_m2": 10.1, "asymmetry": 0.2, "Vzz_axis": "towards a neighbouring Ni", "isotope": "75As", "quadrupole_coupling_size_MHz": 75.6, "highest_NQR_line_MHz": 38.1}, "As4": {"Vzz_1e21_V_per_m2": 6.56, "asymmetry": 0.18, "Vzz_axis": "towards a neighbouring Ni", "isotope": "75As", "quadrupole_coupling_size_MHz": 49.4, "highest_NQR_line_MHz": 24.8}}}, "ground_state": {"method": "r²SCAN", "program": "our DFT code", "energy_above_hull_meV_per_atom": 35, "magnetic_order": "none"}, "notes_on_the_results": {"notes": ["In 10²¹ V/m², Vzz comes out as −3.91 (asymmetry 0.68) at Pd. That isn't given as a value, since it's what is left of large parts that cancel, on which our codes have disagreed.", "By Löwdin's projections, As2's p orbital along the axis of Vzz holds 1.36 electrons, and the two across it 1.26 each on average; As3's p orbital along the axis of Vzz holds 1.25 electrons, and the two across it 1.33 each on average; As4's p orbital along the axis of Vzz holds 1.30 electrons, and the two across it 1.32 each on average. These counts move charge from anions to cations, so they compare only between sites with like neighbours, and to about 0.03 electron. In our tests an imbalance of under 0.2 electron followed the gradient poorly.", "The gradient at Ni1, Ni2 and Ni3 is less sure than the known error says. In our repeats of gradients over 0.3 × 10²¹ V/m² that passed our other checks, our DFT code's and VASP's sizes differed by over a quarter at 17 of 48 sites of Ni and 12 of 44 of Ir, against 4% of all others.", "At Zr, Ti1, Ti2, Ni1, Ni2 and Ni3, a coarser mesh of k-points may change the gradient by up to a quarter, or by 0.04 × 10²¹ V/m² where it is small.", "Where the asymmetry is near 1, Vzz's sign and axis say little."]}, "run_times": {"this_property": ["Our DFT code, r²SCAN single point with electric field gradients, 2 runs (11 atoms): 29 s (512 k-points) and 44 s (1,080 k-points) on 16 vCPUs (AMD EPYC).", "Our DFT code, r²SCAN single point (11 atoms, 512 k-points): 25 s on 16 vCPUs (AMD EPYC).", "Together these used 26 vCPU-minutes."]}}